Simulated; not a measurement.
{"formula": "LiCa2YSe4", "space_group": "P2/m", "property": "orbital make-up of the electronic states", "method": {"name": "r²SCAN, with Löwdin's projections of the states", "program": "our DFT code", "known_error": "In our tests on 61 crystals, our DFT code and VASP agreed within 0.05 eV on a centre and 1 point on a share nine times in ten, but another choice of orbitals often changes a share by 10 to 60% of itself, and typically moves a centre by 0.1 eV, or by 0.3 for an early metal's d and 0.7 for a metal's p."}, "notes": ["Our DFT code projects the states on free atoms' orbitals, made orthogonal by Löwdin's method, and our own script averages over energy, so counts and shares are approximate.", "A shell's centre is the mean energy of the middle 80% of its filled states, over all its element's atoms, and its marks are the means around their 10% and 90% points. Its count includes its share of the bonds, so a formally empty shell has one too.", "Energies are from the valence-band top, and states are counted down to −17 eV. A shell may have gaps between its marks, so its centre is a mean and needn't be a level. Weight in a distant band can pull a mark far out, and the centre too.", "The shares of the highest filled and the lowest empty state are means over any states that are degenerate with them. Those within 0.3 eV can differ, since a flatter band nearby can outweigh that state.", "The rest of the states lies in shells that aren't named, such as most elements' outer s, or in no orbital, as between the atoms. Most metals' empty p shells aren't projected on, so their neighbours' counts and shares take in part of that weight.", "The empty d shell of Ca is projected on for the shares, and not for the counts.", "The d shells of Ca and Y are wide enough to take in part of the neighbours' states, so their weight in the filled states can be too high.", "These states are calculated without spin–orbit coupling, which would split Se 4p.", "The remaining notes are on the crystal's structure and ground state.", "The gap in r²SCAN is typically 20 to 30% too narrow, by our tests."], "values": {"filled_shells": {"Y 4d": {"electrons_per_atom": 1.8, "centre_eV": null, "lower_mark_eV": null, "upper_mark_eV": -1.2}, "Se 4p": {"electrons_per_atom": 5.2, "centre_eV": -1.76, "lower_mark_eV": -3.0, "upper_mark_eV": -0.6}}, "shares_within_0.3_eV_of_the_valence_band_top_percent": {"Se 4p": 94, "Ca 3d": 3, "Y 4d": 2, "the rest": 2}, "shares_within_0.3_eV_of_the_conduction_band_bottom_percent": {"Y 4d": 61, "Ca 3d": 30, "Se 4p": 4, "the rest": 5}, "shares_of_the_highest_filled_state_percent": {"Se 4p": 99, "the rest": 1}, "shares_of_the_lowest_empty_state_percent": {"Y 4d": 60, "Ca 3d": 34, "Se 4p": 1, "the rest": 5}}, "structure": {"cell": {"a": 7.086, "b": 4.14, "c": 7.104, "beta": 108.75}, "sites": [["Li", "1a", 0, 0, 0], ["Ca", "1f", 0, 0.5, 0.5], ["Ca", "1g", 0.5, 0, 0.5], ["Y", "1e", 0.5, 0.5, 0], ["Se", "2m", 0.252, 0, 0.7612], ["Se", "2n", 0.2511, 0.5, 0.2429]], "relaxed_in": "r²SCAN", "starting_structure": "a calculated one from the Alexandria database"}, "ground_state": {"method": "r²SCAN", "program": "our DFT code", "energy_above_hull_meV_per_atom": 30, "magnetic_order": "none"}, "notes_on_the_results": {"notes": ["Part of Y 4d lies far down, among the s bands, which pull its lower mark down to −10.9 eV, and can pull its centre too, which comes out at −3.02 eV, so neither is given as a value."]}, "run_times": {"this_property": ["Our DFT code, r²SCAN single point with density of states, 2 runs (8 atoms, 96 k-points, 1,134-point k-mesh for the density of states): 31 to 41 s each on 16 vCPUs (Intel Xeon).", "Of these, the runs added for the analysis of the shells (methods run: r²SCAN) used 8.3 vCPU-minutes.", "Of these, the runs added for the analysis of the band edges (methods run: r²SCAN) used 11 vCPU-minutes.", "A calculation may also rest on runs that weren't added for it."]}}